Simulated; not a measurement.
{"formula": "Cs4MnS4", "space_group": "P4_2/nmc", "property": "effective masses", "method": {"name": "r²SCAN+rVV10 without spin–orbit coupling or phonons, as the bare bands' conductivity masses, averaged over each edge's carriers at 300 K", "program": "The DFT code and BoltzTraP2 26.3.1"}, "notes": ["A carrier's mass is the harmonic mean over directions.", "The distance to the next band is the least at one k-point, among the states within 0.1 eV of the edge.", "The masses are averaged over magnetic domains.", "A density-of-states mass is that of one band with both spins which would hold as many carriers.", "The moments are held in their order, which a real crystal may have lost at 300 K. Another order, even of nearly the same energy, can halve or double a heavy mass.", "The remaining notes are on the crystal's structure and ground state.", "r²SCAN+rVV10 can choose the wrong magnetic order, or give one to a crystal that really has none."], "caution": "Some of these results are doubtful; see the notes after them.", "structure": {"origin_choice": 2, "cell": {"a": 9.512, "c": 7.028}, "sites": [["Cs", "8g", 0.25, 0.0311, 0.6026], ["Mn", "2a", 0.75, 0.25, 0.75], ["S", "8g", 0.25, 0.5525, 0.0877]], "relaxed_in": "r²SCAN+rVV10", "starting_structure": "a calculated one from the Alexandria database"}, "values": {"electron_mass_mₑ": 5.8, "electron_masses_by_direction_mₑ": {"in the ab plane": 5.3, "along c": 7.1}, "electron_density_of_states_mass_mₑ": 4.5, "effective_density_of_conduction_states_at_300_K_per_cm3": 2.4e+20, "conduction_bottom_at": "M", "distance_to_the_next_conduction_band_of_its_spin_eV": 0.0, "distance_to_the_conduction_bottom_of_the_other_spin_eV": 1.43, "hole_mass_mₑ": 2.0, "hole_masses_by_direction_mₑ": {"in the ab plane": 1.6, "along c": 4.3}, "hole_density_of_states_mass_mₑ": 2.4, "effective_density_of_valence_states_at_300_K_per_cm3": 9.5e+19, "valence_top_at": "M", "distance_to_the_next_valence_band_of_its_spin_eV": 0.11, "distance_to_the_valence_top_of_the_other_spin_eV": 0.85}, "ground_state": {"method": "r²SCAN+rVV10", "program": "dft", "energy_above_hull_meV_per_atom": 56, "magnetic_order": "ferromagnetic", "kind_of_order_is_decided_in_this_method": false}, "notes_on_the_results": {"notes": ["The gap of these bands, 0.20 eV, is well under HSE06's, 0.95, but HSE06 can overstate the gaps of such compounds, so either may be the nearer.", "The real crystal may be a metal, without these band edges.", "The remaining notes are on the crystal's structure and ground state.", "The magnetic order is undecided, since the lowest states are too close to rank with confidence.", "The gap depends on the order: in r²SCAN+rVV10 and on the same k-points, another state, with opposed spins and no net moment, has a gap that is 0.10 eV wider.", "A distortion to a lower symmetry strains the crystal by up to 1.1% and shifts atoms by up to 0.09 Å, which is averaged out in the structure that is given.", "Calculated moments can open a gap as narrow as this crystal's in one that is really a metal, as r²SCAN's do in TaSe₂, though a real gap may also be wider."], "on_the_method": {"known_error": "We have no test on magnets or on bands as narrow as its electrons', whose masses depend strongly on the functional, and whose real carriers often hop as small polarons."}}, "run_times": {"this_property": ["r²SCAN+rVV10 single point with band energies, 6 runs (18 atoms, 64 k-points, spin-polarised): from 33 s (bands at 24 k-points) to 95 s (bands at 253 k-points) on 16 vCPUs, summing to 6.3 min.", "BoltzTraP2, band interpolation and Boltzmann transport (18 atoms, 6 bands, 559 irreducible k-points): 7 s on 4 vCPUs (AMD EPYC).", "Together these used 1.7 vCPU-hours."]}}